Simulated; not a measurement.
{"formula": "K2WSe4", "space_group": "Pnma", "property": "band gap", "method": {"name": "HSE06, without phonons or spin–orbit coupling, but for the values that name the coupling", "program": "dft", "known_error": "In our tests on 150 semiconductors to which it gave 1 to 4 eV, HSE06 missed the measured gap by 0.3 eV on average, and was up to about 1 eV too narrow in ionic ones."}, "notes": ["The change that spin–orbit coupling makes to the gap is from HSE06 made self-consistent with it."], "structure": {"cell": {"a": 9.687, "b": 7.112, "c": 12.518}, "sites": [["K", "4c", 0.0516, 0.25, 0.1553], ["K", "4c", 0.3402, 0.25, 0.8828], ["W", "4c", 0.2506, 0.25, 0.5655], ["Se", "4c", 0.2213, 0.25, 0.3818], ["Se", "4c", 0.4839, 0.25, 0.6128], ["Se", "8d", 0.142, 0.5102, 0.6361]], "relaxed_in": "r²SCAN+rVV10", "starting_structure": "a measured one from the Crystallography Open Database"}, "values": {"band_gap_eV": 1.81, "gap_type": "direct", "valence_top_at": "Γ", "conduction_bottom_at": "Γ", "least_direct_gap_eV": 1.81, "band_gap_with_spin_orbit_eV": 1.79, "least_direct_gap_with_spin_orbit_eV": 1.79}, "ground_state": {"method": "r²SCAN+rVV10", "program": "dft", "energy_above_hull_meV_per_atom": 0, "band_gap_eV": 1.37, "band_gap_with_spin_orbit_eV": 1.35, "magnetic_order": "none"}, "run_times": {"this_property": ["HSE06 single point with band energies (28 atoms, 12 k-points, bands at 6 k-points): 58 s on 32 vCPUs (AMD EPYC).", "HSE06 single point (28 atoms, 8 k-points): 18 s on 32 vCPUs (AMD EPYC).", "HSE06+SOC single point (28 atoms, 8 k-points): 3.3 min on 32 vCPUs (AMD EPYC).", "Together these used 2.4 vCPU-hours."]}}